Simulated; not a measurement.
{"formula": "ScZr2Mn", "space_group": "I4/mmm", "property": "Bader charges", "method": {"name": "r²SCAN, with Bader's analysis of the density", "program": "our DFT code", "known_error": "In our tests on over 100 crystals, our DFT code's and VASP's mean charges of an element differed by 0.01 e in the median, and by about 0.3 e at most, in perchlorates, where our DFT code's match a calculation with all the electrons."}, "notes": ["A Bader charge is not an oxidation state: in a salt it's usually smaller, and in an alloy it also counts how the atoms share the space.", "Our own script averages the atoms' charges, and gives any maximum of the density on a bond between two like atoms of a non-metal or metalloid to those atoms.", "Electrons between the atoms, as in an electride, count as an atom's unless the density has a maximum there.", "The remaining notes are on the crystal's structure and ground state.", "r²SCAN can give a metal moments that are too large, or that the real one lacks, and can choose the wrong order."], "caution": "The crystal's structure or ground state is in some doubt; see the notes after the results.", "structure": {"cell": {"a": 4.384, "c": 8.88}, "sites": [["Sc", "2a", 0, 0, 0], ["Zr", "4d", 0, 0.5, 0.25], ["Mn", "2b", 0, 0, 0.5]], "relaxed_in": "r²SCAN", "starting_structure": "a calculated one from the Alexandria database"}, "values": {"mean_charges_e": {"Sc": 1.06, "Zr": 0.04, "Mn": -1.15}, "mean_basin_volumes_Å3": {"Sc": 13.9, "Zr": 23.3, "Mn": 24.9}}, "ground_state": {"method": "r²SCAN", "program": "our DFT code", "energy_above_hull_meV_per_atom": 103, "magnetic_order": "antiferromagnetic"}, "notes_on_the_results": {"notes": ["The remaining notes are on the crystal's structure and ground state.", "The crystal's relaxation moved far from the starting structure.", "The crystal's relaxation began in space group Immm with 4 atoms in the primitive cell, and ended within 0.03 Å of the higher symmetry of space group I4/mmm."]}, "run_times": {"this_property": ["Our DFT code, r²SCAN single point with Bader charges (8 atoms, 512 k-points, spin-polarised): 37 s on 4 vCPUs (Intel Xeon)."]}}